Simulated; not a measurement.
{"film": "amorphous Ge₂As₃Se₅", "guest": "Zn", "charge": "0", "method": "Plane-wave PAW DFT in our DFT code, at Γ, in fixed periodic cells with one added atom of the guest. Many starts were proposed by a learned potential, and r²SCAN found every structure here, with a cutoff of 330 eV, coarse grids and a held total spin. Energies are single points at those structures, with a free spin and the program's search for lower electronic states, in r²SCAN, r²SCAN+rVV10 and PBEsol at 570 eV, and in HSE06 and DD-PBE0 at 510 eV. (The cutoffs are smooth, and the program's warnings quote their upper ends, 10% higher.) Another method may prefer another site, spin or path than r²SCAN's. DD-PBE0 is PBE0 with 1/ε∞ of exact exchange, here 0.14. A full shell with a wide gap was tested for a magnetic state only in r²SCAN. There is no spin–orbit coupling, and no thermal or zero-point term. A cell's highest filled and lowest empty Kohn–Sham levels are given where they lie at the guest, shifted for its images, which can put them outside the gap.", "cells": "The film is modelled by 6 periodic cells, with no surface, which were chosen from 10 for a low energy and a wide gap. First a learned NEP potential quenched them from the melt at a median rate of about 0.5 K/ps under 0.3 GPa, and the learned PET-MAD-S 1.6 annealed those. r²SCAN, in an earlier build of our DFT code, then aged each by keeping whichever of over 100 local disturbances lowered it, and r²SCAN+rVV10 relaxed it to zero stress. This record uses 2 of them.", "check_against_measurements": "This film and charge haven't been checked. In the method's main check, which it missed, singly charged ions' barriers in SiO₂ and As₂Se₃ were about a quarter too low. Six looser comparisons were from 56% too low to 31% too high, and four disputed or doubtful measurements were missed by factors of 2 to 9.", "known_errors": "Cells' barriers scatter by a median 21% of their mean. A missed chain leaves a barrier too high, and a missed site too low. Searched twice as hard from another seed, 11 barriers under 2.8 eV moved by a mean of 7% (37% at worst). Higher ones are usually too high: 11 moved by a mean of 12% (39% at worst), mostly downwards. The RPA, at r²SCAN's structures, differed from 113 full shells' barriers by a mean of 4%, and VASP's r²SCAN from 14 barriers by 1%. In cells four times as large, 9 barriers at charge +1 moved by a mean of 1.4%, and 3 other saddles weren't found again. Real films have rarer and deeper traps, and other defects, than a few small cells do.", "film_alone": {"atoms_in_a_cell": {"As": 30, "Ge": 20, "Se": 50}, "density_g_per_cm3": 4.48, "r²SCAN_permittivity_at_Γ_as_a_median_of_three_cells": {"static": 9.21, "optical": 6.99}, "gap_at_Γ_eV": {"r²SCAN": 1.32, "r²SCAN+rVV10": 1.31, "PBEsol": 1.06, "HSE06": 1.78, "DD-PBE0": 1.85}, "flaws_summed_over_these_cells": {"As with 4 bonds": 1, "Ge with 3 bonds": 2, "Ge with 2 bonds": 2, "Se with 3 bonds": 3, "Se with 1 bonds": 2}}, "definitions": "A cell's barrier is the highest top on the lowest chain of hops found that takes the guest from its lowest site to a site at least 10 Å away, and counts from the lowest site. The search, in r²SCAN, pulled the guest from the low sites in many directions, ran elastic bands between some of them, converged the saddles that mattered, and relaxed to both sides of each. The other methods were run only at the first site and r²SCAN's one or two highest tops, so they can miss their own highest. It's that atom's own barrier, with no field and no other defect. The charge is the whole cell's, and the barrier has no correction for its images. The film's strain energy is that of its atoms as they stand, with the guest taken away, over the untouched film. Its lasting change compares the last site with the first, each emptied and relaxed. Two of the film's atoms count as bonded up to 0.33 Å over their covalent radii's sum, unless both are Si, Ge, B or P and they share two or more N, O or C neighbours. A bond is listed as broken or made only if their distance also changes by over 0.5 Å, and a metal's contacts with metals, Si or Ge aren't listed.", "this_charge's_mean_energy_over_the_stablest_at_mid-gap_eV": {"r²SCAN": 0.0, "HSE06": 0.0}, "mean_barrier_eV": {"r²SCAN": 1.55, "r²SCAN+rVV10": 1.52, "PBEsol": 1.37, "HSE06": 1.59, "DD-PBE0": 1.54}, "methods_spread_percent_of_r²SCAN's": 14, "methods_agree_on_the_cells'_order": true, "rates": {"about": "log₁₀ of the rate a second of such a move, from each method's mean barrier, with an assumed prefactor of 10¹³ a second, no field, and the film and the charge unchanged. An error of 0.2 eV is 1.5 powers of ten at 400 °C.", "100 °C": {"r²SCAN": -7.9, "r²SCAN+rVV10": -7.5, "PBEsol": -5.5, "HSE06": -8.5, "DD-PBE0": -7.8, "r²SCAN's_slowest_and_fastest_cells": [-10.9, -5.0]}, "400 °C": {"r²SCAN": 1.4, "r²SCAN+rVV10": 1.6, "PBEsol": 2.7, "HSE06": 1.1, "DD-PBE0": 1.5, "r²SCAN's_slowest_and_fastest_cells": [-0.2, 3.0]}}, "by_cell": {"cell 1": {"search": "5 paths that a learned potential proposed, 98 pulls (20 of them drawing together atoms of the film that had lost a bond) and 11 bands met 128 sites and 20 converged saddles, in 10,716 force calls, of which the last 3,981 gained little or nothing.", "barrier_eV": {"r²SCAN": 1.77, "r²SCAN+rVV10": 1.72, "PBEsol": 1.52, "HSE06": 1.82, "DD-PBE0": 1.72}, "r²SCAN": {"lowest_site": {"film's_bonds_changed": {"broken": {"As–Se": 2, "Ge–Se": 2}, "made": {"As–Se": 2, "Ge–Se": 1}}, "neighbours_Å": "Ge 2.40, Se 2.41, Se 2.52, Se 2.59", "guest's_Bader_charge_e": 0.68, "cell's_moment_μB": 0, "film's_strain_energy_eV": 1.65, "atoms_within_3.6_Å_of_the_guest_xyz": "Ge -1.87 1.49 0.22; Se 0.20 -2.40 0.21; Se 1.43 0.47 -2.02; Se 1.55 1.22 1.68; Ge 2.83 1.55 -0.41; Ge 1.91 -2.01 -1.78"}, "highest_top": {"distance_from_the_lowest_site_Å": 3.4, "film's_bonds_changed_since_then": {"broken": {"As–Se": 2, "Ge–Se": 1}, "made": {"As–Se": 2, "Ge–Se": 1}}, "neighbours_Å": "Se 2.47, Se 2.49, Se 2.53, As 2.62", "guest's_Bader_charge_e": 0.81, "cell's_moment_μB": 0, "film's_strain_energy_eV": 2.41, "atoms_within_3.6_Å_of_the_guest_xyz": "Se -0.37 -2.44 -0.02; Se 1.95 0.56 1.44; Se 0.72 1.66 -1.76; As -2.62 0.04 0.02; Se -2.05 2.03 1.18; Ge 2.05 -1.93 1.94"}, "hops": [{"top_eV": 1.18, "neighbours_at_the_top_Å": "Ge 2.36, Se 2.46, Se 2.59, As 2.72", "next_site_eV": 0.77, "neighbours_there_Å": "Ge 2.39, As 2.43, Se 2.46", "guest_moves_Å": 2.2, "film's_largest_move_Å": 1.6}, {"top_eV": 1.73, "neighbours_at_the_top_Å": "Se 2.37, As 2.40, Se 2.49, Se 2.84", "next_site_eV": 0.95, "neighbours_there_Å": "Se 2.34, As 2.40, Se 2.47, Se 2.97", "guest_moves_Å": 1.6, "film's_largest_move_Å": 1.9, "lesser_sites_passed": 4}, {"top_eV": 1.69, "neighbours_at_the_top_Å": "Se 2.35, Se 2.45, Se 2.48, As 2.55", "next_site_eV": 0.99, "neighbours_there_Å": "Se 2.36, Ge 2.47, Se 2.50, Se 2.63", "guest_moves_Å": 1.7, "film's_largest_move_Å": 1.6, "lesser_sites_passed": 1}, {"top_eV": 1.77, "neighbours_at_the_top_Å": "Se 2.47, Se 2.49, Se 2.53, As 2.62", "next_site_eV": 0.48, "neighbours_there_Å": "Se 2.36, Ge 2.40, As 2.48", "guest_moves_Å": 5.7, "film's_largest_move_Å": 1.1, "lesser_sites_passed": 3}, {"top_eV": 1.37, "neighbours_at_the_top_Å": "Se 2.37, Se 2.57, Se 2.61, As 2.69, Ge 2.81, Ge 2.90", "next_site_eV": 0.56, "neighbours_there_Å": "Se 2.39, Se 2.43, Se 2.52, Se 2.71", "guest_moves_Å": 3.9, "film's_largest_move_Å": 0.4, "lesser_sites_passed": 1}, {"top_eV": 1.56, "neighbours_at_the_top_Å": "Se 2.42, Se 2.45, Se 2.59, Se 2.69, Ge 2.88, Se 2.92", "next_site_eV": 1.14, "neighbours_there_Å": "Se 2.37, Se 2.41, Ge 2.45", "guest_moves_Å": 4.4, "film's_largest_move_Å": 1.3, "lesser_sites_passed": 4}], "film's_bonds_changed_at_the_end": {"broken": {"As–Se": 3, "Ge–Se": 2}, "made": {"As–As": 1, "As–Se": 2, "Ge–Se": 3}}, "lasting_change_in_the_film_eV": -0.13}}, "cell 2": {"search": "411 pulls and 19 bands met 201 sites and 40 converged saddles, in 29,223 force calls, of which the last 5,906 gained little or nothing.", "barrier_eV": {"r²SCAN": 1.33, "r²SCAN+rVV10": 1.33, "PBEsol": 1.22, "HSE06": 1.37, "DD-PBE0": 1.36}, "r²SCAN": {"lowest_site": {"film's_bonds_changed": {"broken": {"As–Se": 4, "As–As": 1}, "made": {"As–Se": 3, "As–As": 2}}, "neighbours_Å": "Se 2.42, Se 2.43, Se 2.52, Se 2.57", "guest's_Bader_charge_e": 0.78, "cell's_moment_μB": 0, "film's_strain_energy_eV": 1.86, "atoms_within_3.6_Å_of_the_guest_xyz": "Se 1.65 0.05 1.77; Se 0.46 -1.00 -2.16; Se -1.88 -1.25 1.10; Se -1.01 2.36 -0.20; As -1.28 1.97 2.22"}, "highest_top": {"distance_from_the_lowest_site_Å": 6.0, "film's_bonds_changed_since_then": {"broken": {"As–Se": 1, "Ge–Se": 1}, "made": {"As–Se": 1, "Ge–Se": 1}}, "neighbours_Å": "Se 2.41, Se 2.43, Se 2.44, As 2.57", "guest's_Bader_charge_e": 0.78, "cell's_moment_μB": 0, "film's_strain_energy_eV": 2.13, "atoms_within_3.6_Å_of_the_guest_xyz": "Se -1.31 0.37 1.99; Se -1.02 -2.12 -0.63; Se 2.40 0.05 -0.45; As -0.55 1.59 -1.94; Ge -2.88 0.91 -1.47; As 0.28 -0.31 -3.34"}, "hops": [{"top_eV": 1.12, "neighbours_at_the_top_Å": "Se 2.36, As 2.51, Se 2.69", "next_site_eV": 0.19, "neighbours_there_Å": "Se 2.38, Se 2.39, As 2.57", "guest_moves_Å": 3.8, "film's_largest_move_Å": 1.1, "lesser_sites_passed": 2}, {"top_eV": 1.33, "neighbours_at_the_top_Å": "Se 2.41, Se 2.43, Se 2.44, As 2.57", "next_site_eV": 0.52, "neighbours_there_Å": "Se 2.40, As 2.46, Se 2.50, Se 2.53", "guest_moves_Å": 4.8, "film's_largest_move_Å": 1.3, "lesser_sites_passed": 2}, {"top_eV": 1.19, "neighbours_at_the_top_Å": "Se 2.29, Se 2.32, Se 2.68", "next_site_eV": 0.69, "neighbours_there_Å": "Se 2.35, Se 2.38, Se 2.44", "guest_moves_Å": 4.1, "film's_largest_move_Å": 0.9, "lesser_sites_passed": 1}, {"top_eV": 0.91, "top_is": "a site with next to no barrier beside it", "neighbours_at_the_top_Å": "Se 2.41, Se 2.44, Se 2.46, Se 2.76", "next_site_eV": 0.62, "neighbours_there_Å": "Se 2.42, Se 2.44, Se 2.51, Se 2.62", "guest_moves_Å": 0.6, "film's_largest_move_Å": 1.1, "lesser_sites_passed": 3}, {"top_eV": 0.81, "neighbours_at_the_top_Å": "Se 2.39, Se 2.44, Se 2.54, Se 2.64", "next_site_eV": 0.5, "neighbours_there_Å": "Se 2.41, Se 2.41, As 2.44, Se 2.84, Ge 2.91", "guest_moves_Å": 2.1, "film's_largest_move_Å": 2.2, "lesser_sites_passed": 1}], "film's_bonds_changed_at_the_end": {"broken": {"As–Se": 3, "Ge–Se": 1}, "made": {"As–Se": 2, "Ge–Se": 1}}, "lasting_change_in_the_film_eV": -0.26}}}, "doubts": ["Some of these results are doubtful; see the notes after them."], "notes_on_the_results": {"doubts": ["At the lowest site in cell 1, the guest binds to or undoes a flaw of the cell's own (Ge with 2 bonds, Se with 3 bonds), which may hold some of the charge, and may be rarer in a real film.", "At the lowest site in cell 2, the guest binds to or undoes a flaw of the cell's own (Se with 3 bonds), which may hold some of the charge, and may be rarer in a real film."]}, "run_times": ["further relaxations at one charge, in r²SCAN at the searches' cutoff, in our DFT code, 2 runs (101 atoms): 194 to 206 s each on one H100.", "a stretch of the search for hops, in r²SCAN at the searches' cutoff, in our DFT code, 5 runs (101 atoms): 460 to 2,303 s each on one H100.", "searches for saddles and their ends with a learned potential, and not DFT, 2 runs (101 atoms): 191 to 499 s each on one shared H100.", "saddles from proposed paths, in r²SCAN at the searches' cutoff, in our DFT code (101 atoms): 333 s on one H100.", "bands that could complete a lower chain, in r²SCAN at the searches' cutoff, in our DFT code, 3 runs (101 atoms): 36 to 75 s each on one H100.", "single points in r²SCAN, with the search for lower states, in our DFT code, 8 runs (100 to 101 atoms): 133 to 1,785 s each on 8 vCPUs (AMD EPYC 9755).", "single points in r²SCAN, then r²SCAN+rVV10, then PBEsol, with the search for lower states, in our DFT code, 6 runs (101 atoms): 434 to 757 s each on 8 vCPUs (AMD EPYC 9755).", "single points in HSE06, then DD-PBE0, with the search for lower states, in our DFT code, 6 runs (101 atoms): 47 to 56 s each on one H100.", "relaxations of the film with the guest taken out, in r²SCAN at the searches' cutoff, in our DFT code, 2 runs (100 atoms): 1,335 to 2,251 s each on 4 vCPUs (AMD EPYC 9755)."]}